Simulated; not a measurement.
{"formula": "Li2CdW2O8", "space_group": "P-1", "property": "electric field gradients and quadrupole couplings", "method": {"name": "r²SCAN", "program": "dft", "known_error": "In our tests on 74 crystals, 83 quadrupole couplings of various elements lay typically 10% from the measured ones, and within 25% four times in five, though small ones can be far off."}, "notes": ["The gradients are for atoms at rest. Vzz is the tensor's principal value of largest size. A coupling is the size of eQVzz/h, for the isotope's tabulated quadrupole moment Q (Stone, IAEA, INDC(NDS)-0833, 2021). A site's number counts its element's sites in the structure's order.", "Spin–orbit coupling is left out, which can move the gradients at and beside W. In our tests it moved some heavy elements' by next to nothing, and Bi's in Bi₂Se₃ by over half.", "We haven't compared a gradient at W with measurement, so the known error doesn't cover it.", "The remaining notes are on the crystal's structure and ground state.", "In a wide-gap oxide of Ti, V, Nb, Ta, Mo or W, the gap in r²SCAN is typically 0 to 15% below the measured edge of absorption, by our tests."], "structure": {"cell": {"a": 4.997, "b": 5.776, "c": 6.078, "alpha": 109.8, "beta": 91.04, "gamma": 114.95}, "sites": [["Li", "2i", 0.468, 0.9174, 0.2628], ["Cd", "1a", 0, 0, 0], ["W", "2i", 0.2338, 0.4674, 0.6613], ["O", "2i", 0.0223, 0.7454, 0.2114], ["O", "2i", 0.0578, 0.7187, 0.6574], ["O", "2i", 0.4528, 0.2814, 0.5375], ["O", "2i", 0.4997, 0.7425, 0.9238]], "relaxed_in": "r²SCAN", "starting_structure": "a calculated one from the Open Quantum Materials Database"}, "values": {"sites": {"Li": {"Vzz_1e21_V_per_m2": 0.05, "asymmetry": 0.45, "Vzz_axis": "at 84° to its shortest bond (to O)", "isotope": "7Li", "quadrupole_coupling_size_MHz": 0.048, "highest_NQR_line_MHz": 0.025}, "Cd": {"Vzz_1e21_V_per_m2": 4.31, "asymmetry": 0.45}, "W": {"Vzz_1e21_V_per_m2": 26.7, "asymmetry": 0.52}, "O1": {"Vzz_1e21_V_per_m2": 2.32, "asymmetry": 0.73, "isotope": "17O", "quadrupole_coupling_size_MHz": 1.44, "highest_NQR_line_MHz": 0.397}, "O2": {"Vzz_1e21_V_per_m2": -3.88, "asymmetry": 0.52, "isotope": "17O", "quadrupole_coupling_size_MHz": 2.4, "highest_NQR_line_MHz": 0.688}, "O3": {"Vzz_1e21_V_per_m2": -1.65, "asymmetry": 0.74, "isotope": "17O", "quadrupole_coupling_size_MHz": 1.02, "highest_NQR_line_MHz": 0.282}, "O4": {"Vzz_1e21_V_per_m2": 2.75, "asymmetry": 0.72, "isotope": "17O", "quadrupole_coupling_size_MHz": 1.7, "highest_NQR_line_MHz": 0.472}}}, "ground_state": {"method": "r²SCAN", "program": "dft", "energy_above_hull_meV_per_atom": 6, "magnetic_order": "none"}, "run_times": {"this_property": ["r²SCAN single point with electric field gradients (13 atoms, 280 k-points): 10 s on 16 vCPUs (Intel Xeon)."]}}